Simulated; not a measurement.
{"formula": "Ba2Y2O5", "space_group": "C2/m", "property": "point defect", "of": {"defect": "La on Ba's site"}, "method": {"name": "r²SCAN supercell at one k-point, searched from several starting structures in PBEsol, relaxed in VASP, given its energies by single points in our DFT code, corrected for its size, and set against HSE06's band edges", "program": "VASP 6.6.1 for the supercells' structures, with our DFT code for their energies, our DFT code for the band edges and the permittivity, and pydefect 0.10.1 for the correction", "known_error": "Twenty donors' levels were 0.15 eV from measured ones on average, but the seven deeper than 0.1 eV were 0.4 off and the worst 1.4; formation energies were 0.5 eV off for Schottky and Frenkel pairs, nearly all in halides, and a like calculation of neutral oxygen vacancies was 0.8 eV off. All those tests but the oxygen vacancies' had VASP's energies for the supercells, and not our DFT code's. The cells weren't relaxed again in our DFT code, which would usually change the energies only slightly."}, "notes": ["Charges from +1 to −1 were calculated, in a supercell of 72 atoms whose images lie 11.1 Å apart. There, at one mean-value k-point, away from Γ, VASP relaxed ten defect structures with PBEsol, and then, with r²SCAN, the best at each charge that the defect held. A relaxation stops, often at its first step in the second functional, once it is predicted to gain under 4 meV more in the first or 8 meV in the second, and that gain is counted. One that runs out of steps may have up to 50 meV left. The size correction (after Kumagai and Oba) uses a static permittivity of 13.9 to 19.9 by axis.", "The remaining notes are on the crystal's structure and ground state.", "The gap in r²SCAN is typically 20 to 30% too narrow, by our tests."], "caution": "Some of these results are doubtful; see the notes after them.", "structure": {"cell": {"a": 12.346, "b": 4.299, "c": 7.082, "beta": 123.71}, "sites": [["Ba", "4i", 0.3702, 0, 0.0214], ["Y", "4i", 0.1125, 0, 0.4132], ["O", "2a", 0, 0, 0], ["O", "4i", 0.1133, 0, 0.7265], ["O", "4i", 0.3442, 0, 0.6188]], "relaxed_in": "r²SCAN", "starting_structure": "a calculated one from the Alexandria database"}, "values": {"host_band_gap_eV": 4.35, "stable_charges": [1, 0], "further_charges_may_be_stable": true, "transition_levels": [{"charges": "+1/0", "above_valence_band_eV": 4.32, "below_conduction_band_eV": 0.03, "kind": "shallow donor"}], "formation_energy_with_fermi_level_at_valence_band_top_eV": {"+1": -3.22, "0": 1.09}, "formation_energy_with_fermi_level_in_mid_gap_eV": -1.05, "growth_for_these_energies": {"favours_the_defect": "most", "chemical_potentials_from_elements_at_0_K_eV": {"La": -1.06, "Ba": -0.06}, "in_equilibrium_with": ["the phases into which the crystal would decompose, in its place", "solid BaO from the Materials Project", "solid Ba₂O from our own calculations", "solid BaLa₂O₄ from the Materials Project"]}}, "ground_state": {"method": "r²SCAN", "program": "our DFT code", "energy_above_hull_meV_per_atom": 56, "magnetic_order": "none"}, "notes_on_the_results": {"notes": ["Aligned by the mean electrostatic potential, HSE06's valence-band top lies 0.74 eV below r²SCAN's, and its conduction-band bottom 0.34 eV above r²SCAN's, whose gap is 3.28 eV with the supercell's settings. Unless it is said below, a deep level stays put while those edges move, so its depth changes by that edge's shift.", "The formation energies and levels are from single points in our DFT code with r²SCAN, at the same k-point, on the structures that VASP relaxed: the perfect cell's and the defect's at a charge of +1. The elements' energies are our DFT code's too, as the chemical potentials are. The structures, the spins, the orbitals that decide which states count and the band masses are VASP's. So are r²SCAN's own gap and band edges above.", "The level (+1/0) is shallow: no deeper state of its electron was found by a search that began in PBEsol, and a hydrogen-like model with a calculated band mass of 0.69 free-electron masses binds it by roughly 0.035 eV.", "At a charge of +1, it has 7 O at 2.32 to 2.81 Å, where Ba had 7 O at 2.66 to 2.99 Å.", "These energies put the crystal 56 meV per atom above its competing phases of other formulas, so it is taken as level with them, which narrows the chemical potentials' range or fixes them.", "Where La has a partly filled d or f shell, its levels are less sure, since r²SCAN misplaces such a shell. At a charge of −1 the extra electrons spread widely from each of the search's usual starting structures that settled in PBEsol, whose conduction band lies too low. So four distorted starting structures were relaxed again at a k-point where that band lies 0.55 eV higher. None gave a settled structure with those electrons localised in the gap. A DX centre isn't ruled out.", "O₂ is taken as no richer than at 1000 K and 1 bar, and all else is at 0 K. With the Fermi level less than 3.22 eV above the valence-band top its energy is below zero, so it would form until it had pushed the Fermi level back. No growth is in equilibrium with so unstable a crystal. Its own atoms' chemical potentials are on average 0.06 eV higher than those that are used, and one element's may be many times that, which would shift the formation energies, but not the levels.", "Only the nearest neighbours are listed, so longer bonds may be left out. HSE06 often makes so wide a gap too narrow, by a few tenths of an eV or, in the widest, by over 2 eV, so levels may lie further from one edge or both than is given, and one just inside the true gap may be missed. The edges' error also passes into the formation energies of charged states, and of those with a shallow or localised carrier.", "The remaining notes are on the crystal's structure and ground state.", "Another structure of this formula, one built by analogy in space group Pbam, lies 5 meV per atom below the crystal."]}, "run_times": {"this_property": ["Our DFT code, r²SCAN single point, 3 runs: from 7 s (9 atoms, 72 k-points) to 58 s (72 atoms, 1 k-point, charged cell) on 4 vCPUs (Intel Xeon), summing to 96 s.", "Our DFT code, HSE06 single point with band energies (9 atoms, 36 k-points, bands at 3 k-points): 29 s on 16 vCPUs (AMD EPYC).", "Our DFT code, r²SCAN single point with band energies (9 atoms, 135 k-points, bands at 4 k-points): 6 s on 4 vCPUs (AMD EPYC 9R45).", "Our DFT code, r²SCAN DFPT Γ-point phonons, permittivity and Born charges with their ground state (9 atoms, 72 k-points, further k-points of its own for the field's response): 19 s on 16 vCPUs (AMD EPYC).", "pydefect, finite-size charge corrections, 10 runs: 2 to 3 s each on 4 vCPUs (Intel Xeon), summing to 21 s.", "Its runs, timed or not, include those on the perfect crystal, and any on an element, but not those behind its hull of competing phases."]}}